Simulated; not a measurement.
{"reaction": "SbH2Et → SbH + C2H6", "what": "Reductive elimination of H–Et from ethyldihydridoantimony, in the gas", "ligands": {"Et": "ethyl"}, "about": "Each species is calculated as one uncharged molecule in vacuum, in its lowest form found, whatever its form in a real solid, liquid or vapour. Molecules are chosen to fill series, and some have never been made.", "series": ["Reductive elimination of H–Et from MH2Et, in the gas", "Reductive elimination of H–X from SbH2X, in the gas"], "method": {"program": "Our DFT code, in Gaussian basis sets, with all electrons and scalar relativity (X2C).", "structures": "Shapes, conformers and spins were searched with the learned potential OrbMol-v2. The lowest few of each spin were then relaxed in PBE0-D3(BJ), which also gave the harmonic vibrations. That used x2c-TZVPPall on C and H, and the energies' basis on other atoms.", "energies": "Single points on those structures, each with a search for lower electronic states, in x2c-TZVPPall (quadruple zeta from K on) with added diffuse functions, and with no counterpoise correction. Open shells are unrestricted, and so is a singlet where that lowers it. Each species has the spin that is lowest in ωB97M-V, which is the main method. ωB97M(2) is a double hybrid.", "CCSD(T)": "On restricted Hartree–Fock orbitals, in x2c-TZVPPall, plus MP2's change on going to x2c-QZVPPall with added diffuse functions. Hf to Hg instead have cc-pwCVTZ-PP and cc-pwCVQZ-PP, with core potentials. The valence is correlated, with any shells just under it, and the rest is frozen. It isn't extrapolated to a complete basis.", "ωB97M-V in PySCF": "A repeat in a second code, PySCF, on the same structures, in def2-TZVPPD, which has core potentials beyond Kr and otherwise no relativity.", "thermal_terms": "An ideal gas at 1 bar, of rigid rotors with PBE0-D3(BJ)'s unscaled harmonic vibrations. The entropy of modes under about 100 cm⁻¹ is damped by Grimme's formula. Only one conformer counts, so entropies and free energies of floppy molecules are rough. All the methods share these terms, and the spin–orbit shift.", "charges_and_bond_orders": "Intrinsic charges and spin populations come from our DFT code's own form of intrinsic atomic orbitals, and bond orders are Wiberg–Mayer indices in similar orbitals.", "spin_orbit_coupling": "Its shift is that of self-consistent two-component PBE0, in a triple-zeta basis with spin–orbit core potentials on heavy atoms. A light degenerate radical has its first-order lowering instead, and a free F, Cl or Br atom has its hydride's shift plus that lowering (an atom's from our DFT code's built-in PBE atom)."}, "check_against_measurements": "This reaction counts as unchecked, as the check had too few cases like it. On 16 measured enthalpies of reductive elimination (of H2, CH4, SiH4 or a halogen, mostly from groups 13 and 14), ωB97M-V is off by a mean of 11 kJ/mol (3.7%), and passes the marks that were set beforehand.", "check_of_the_search": "Of 139 random reactions that were searched again, with 2.5 times the effort and other random starts, 0 of 263 species and 2 of 32 saddles came out over 4 kJ/mol lower. The largest fall in a barrier was 41 kJ/mol (13%). The reaction enthalpies moved by a mean of 0.1 kJ/mol (0.04%). That leaves out 1 whose repeat hadn't ended.", "products_less_reactants": {"enthalpy_at_298_K_kJ_per_mol": {"ωB97M-V": 61.8, "PBE0-D3(BJ)": 66.4, "r²SCAN-D4": 59.7, "ωB97M(2)": 66.8, "CCSD(T)": 62.2, "ωB97M-V in PySCF": 60.6}, "agreement": "The 6 values agree on its sign. They span 7 kJ/mol, or 12% of ωB97M-V's.", "its_parts_kJ_per_mol": {"ωB97M-V electronic energy": 60.2, "spin–orbit shift": -4.2, "PBE0-D3(BJ) zero-point energy": 1.3, "heating to 298 K": 4.4}, "PBE0-D3(BJ)_entropy_at_298_K_J_per_mol_K": 125, "ωB97M-V_Gibbs_energy_at_1_bar_kJ_per_mol": {"298 K": 25, "500 K": -1, "700 K": -25}, "D3(BJ)_dispersion's_part_of_PBE0's_value_kJ_per_mol": 9.0}, "barrier": {"path": "One step, in the reactant's spin, in which a hydrogen moves from the centre to the ligand, which leaves. No other mechanism was searched, and one may be faster. No saddle in the product's spin was searched, nor the crossing to it, so the real rate may be higher or lower by powers of ten.", "search": "It's the lowest found in 16 tries with the learned potential OrbMol-v2, refined in PBE0-D3(BJ). It was followed downhill to both sides in PBE0-D3(BJ) too.", "check_against_measurements": "This reaction counts as unchecked, as the check had too few cases like it. A check on 9 measured activation energies (of β-hydride elimination from alkyls of B, Al and Ga, and of the decay of SiH4, Si2H6 and GeH4) missed its marks, as only 5 gave a saddle in PBE0. With ωB97M-V added for such saddles, 9 of the same cases give one, and ωB97M-V is off by a mean of 10 kJ/mol (6.3%), and most on Si2H6, whose saddle lies under its products. Its changes between like molecules are 83% off, and too few are clear for a verdict.", "notes": ["The saddle is a singlet, and leads to products of that spin or to their complex. Reaching the triplet product needs a change of spin, and a saddle in that spin may lie lower."], "from_the_separate_reactants_to_the_saddle_without_tunnelling": {"enthalpy_at_298_K_kJ_per_mol": {"ωB97M-V": 179.5, "PBE0-D3(BJ)": 172.6, "r²SCAN-D4": 169.4, "ωB97M(2)": 180.0, "CCSD(T)": 177.5, "ωB97M-V in PySCF": 179.6}, "agreement": "The 6 values agree on its sign. They span 11 kJ/mol, or 6% of ωB97M-V's.", "its_parts_kJ_per_mol": {"ωB97M-V electronic energy": 185.1, "spin–orbit shift": -1.2, "PBE0-D3(BJ) zero-point energy": -4.2, "heating to 298 K": -0.2}, "PBE0-D3(BJ)_entropy_at_298_K_J_per_mol_K": 6, "ωB97M-V_Gibbs_energy_at_1_bar_kJ_per_mol": {"298 K": 178, "500 K": 176, "700 K": 176}, "D3(BJ)_dispersion's_part_of_PBE0's_value_kJ_per_mol": 0.1}, "saddle_in_PBE0-D3(BJ)": {"imaginary_wavenumber_cm⁻¹": 1169, "breaking": [{"bond": "Sb–H", "length_Å": 1.762, "order": 0.64}, {"bond": "Sb–C", "length_Å": 2.451, "order": 0.67}], "forming": [{"bond": "C–H", "length_Å": 1.471, "order": 0.34}], "moving_hydrogen's_intrinsic_charge_e": 0.09, "centre's_intrinsic_charge_e": 0.03, "atoms_Å": "Sb 0.000 0.000 0.000; H 0.099 1.237 1.180; H -1.583 0.645 -0.427; C -1.170 0.912 -2.841; C -1.154 1.571 -1.486; H -0.160 0.690 -3.185; H -1.728 -0.028 -2.822; H -1.654 1.560 -3.577; H -0.419 2.361 -1.370; H -2.129 1.996 -1.229"}}, "rates": {"method": "Transition-state theory for this one path, with no tunnelling or recrossing. It's capped where the step or its reverse would outrun the collisions of hard spheres 5 Å across. No saddle in the product's spin was searched, nor the crossing to it, so the real rate may be higher or lower by powers of ten. It's the forward rate alone, in the high-pressure limit, so a small molecule at a reactor's pressure can be far slower, and a surface far faster. The rates aren't checked against measurements, and an error of 10 kJ/mol changes one 8-fold at 300 °C. The methods share their entropies, whose error can be tenfold too, and isn't in the spread.", "200 °C": {"log10_of_the_rate_per_s": {"ωB97M-V": -6.5, "PBE0-D3(BJ)": -5.7, "r²SCAN-D4": -5.4, "ωB97M(2)": -6.6, "CCSD(T)": -6.3}, "spread_across_methods_in_powers_of_ten": 1.2, "in_ωB97M-V": {"set_by": "the saddle", "ΔH_kJ_per_mol": 179, "log10_of_the_prefactor_of_exp(−ΔH/RT)_per_s": 13.2}}, "300 °C": {"log10_of_the_rate_per_s": {"ωB97M-V": -3.0, "PBE0-D3(BJ)": -2.4, "r²SCAN-D4": -2.1, "ωB97M(2)": -3.0, "CCSD(T)": -2.8}, "spread_across_methods_in_powers_of_ten": 1.0, "in_ωB97M-V": {"set_by": "the saddle", "ΔH_kJ_per_mol": 178, "log10_of_the_prefactor_of_exp(−ΔH/RT)_per_s": 13.2}}, "400 °C": {"log10_of_the_rate_per_s": {"ωB97M-V": -0.5, "PBE0-D3(BJ)": 0.0, "r²SCAN-D4": 0.3, "ωB97M(2)": -0.5, "CCSD(T)": -0.3}, "spread_across_methods_in_powers_of_ten": 0.8, "in_ωB97M-V": {"set_by": "the saddle", "ΔH_kJ_per_mol": 177, "log10_of_the_prefactor_of_exp(−ΔH/RT)_per_s": 13.3}}}, "species": [{"species": "SbH2Et", "name": "ethyldihydridoantimony", "formula": "C2H7Sb", "spin": "singlet", "starts_relaxed": {"by the learned potential": 24, "by DFT, until clearly higher": 2}, "in_PBE0-D3(BJ)": {"bonds_to_the_centre": [{"ligand": "H", "count": 2, "distances_Å": {"Sb–H": 1.712}, "bond_order": 0.97, "relaxed_force_constant_N_per_m": 223, "ligand's_intrinsic_charge_e": -0.11}, {"ligand": "Et", "count": 1, "distances_Å": {"Sb–C": 2.169}, "bond_order": 0.96, "relaxed_force_constant_N_per_m": 195, "ligand's_intrinsic_charge_e": -0.19}], "angles_degrees": {"C–Sb–H": [94], "H–Sb–H": [91]}, "centre's_charge_e": {"intrinsic": 0.4, "Bader": 0.98}, "dipole_moment_D": 0.93, "highest_filled_level_eV": -6.9, "orbital_gap_eV": 6.4, "zero_point_energy_kJ_per_mol": 206.3, "entropy_at_298_K_J_per_mol_K": 315, "strongest_harmonic_infrared_bands_[cm⁻¹,km/mol]": [[640, 29], [830, 32], [1946, 336], [3034, 42], [3103, 24]], "atoms_Å": "Sb 0.000 0.000 0.000; H 0.227 -1.697 0.000; H -1.416 -0.157 -0.950; C -2.169 -1.062 1.994; C -1.089 -0.004 1.876; H -1.754 -2.066 1.891; H -2.928 -0.943 1.218; H -2.672 -1.008 2.964; H -1.501 1.002 1.981; H -0.332 -0.116 2.655"}}, {"species": "SbH", "name": "antimony monohydride", "formula": "HSb", "spin": "triplet", "⟨S²⟩_in_ωB97M-V": 2.005, "spins_tried": ["singlet", "triplet"], "starts_relaxed": {"by the learned potential": 18, "by DFT, until clearly higher": 2}, "in_PBE0-D3(BJ)": {"bonds_to_the_centre": [{"ligand": "H", "count": 1, "distances_Å": {"Sb–H": 1.716}, "bond_order": 0.99, "relaxed_force_constant_N_per_m": 221, "ligand's_intrinsic_charge_e": -0.08}], "centre's_charge_e": {"intrinsic": 0.08, "Bader": 0.33}, "centre's_intrinsic_spin_population": 2.05, "dipole_moment_D": 0.19, "highest_filled_level_eV": -6.46, "orbital_gap_eV": 3.59, "zero_point_energy_kJ_per_mol": 11.6, "entropy_at_298_K_J_per_mol_K": 212, "strongest_harmonic_infrared_bands_[cm⁻¹,km/mol]": [[1936, 176]], "atoms_Å": "Sb 0.000 0.000 0.000; H -1.532 -0.690 0.351"}}, {"species": "C2H6", "name": "ethane", "formula": "C2H6", "smiles": "CC", "spin": "singlet"}], "run_times": ["search over shapes, conformers and spins, with the learned potential OrbMol-v2, 3 runs (2 to 10 atoms): 10 to 30 s each on 4 vCPUs (AMD EPYC, Intel Xeon).", "PBE0-D3(BJ) relaxations and vibrations, in our DFT code, 3 runs (2 to 10 atoms): 12 to 129 s each on 4 vCPUs (AMD EPYC).", "single points in four functionals, with PBE0's charges and bond orders, in our DFT code, 4 runs (2 to 10 atoms): 19 to 130 s each on 4 vCPUs (AMD EPYC).", "PBE0 single points without and with spin–orbit coupling, in our DFT code, 4 runs (2 to 10 atoms): 5 to 12 s each on 4 vCPUs (AMD EPYC).", "CCSD(T) in a triple-zeta basis, and MP2 in a quadruple-zeta one, in our DFT code, 2 runs (10 atoms): 31 to 32 s each on 8 vCPUs (AMD EPYC).", "CCSD(T) in a triple-zeta basis, and MP2 in a quadruple-zeta one, in our DFT code, 2 runs (2 to 8 atoms): 8 s each on 4 vCPUs (AMD EPYC).", "search for the saddle point, with the learned potential OrbMol-v2 (10 atoms): 96 s on 4 vCPUs (AMD EPYC).", "PBE0-D3(BJ) saddle search and vibrations, in our DFT code (10 atoms): 222 s on 4 vCPUs (AMD EPYC)."]}